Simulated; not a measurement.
{"formula": "K2PuO2Cl4", "space_group": "C2/m", "property": "refractive index and optical absorption", "method": {"name": "r²SCAN+rVV10 by independent particles, moved to HSE06's gap, without excitons, local fields, phonons or spin–orbit coupling", "program": "dft", "known_error": "We have no test on magnets, and in our tests on 54 other crystals with direct gaps over 1.2 eV, it missed the refractive index measured below the gap by 3% on average."}, "notes": ["Spin–orbit coupling, which is left out, splits a partly filled f shell, and may change the gap and this spectrum markedly.", "The onsets share the error of HSE06's gap. We have no test on such magnets, and in our tests on four magnetic dioxides of actinides HSE06 missed the measured gap by 0.3 eV on average.", "Coordinates of k are in the reciprocal axes of the conventional cell.", "The remaining notes are on the crystal's structure and ground state.", "A partly filled 5f shell has several states in r²SCAN, and a calculation can end in one that is up to 0.1 eV per atom above the lowest, with another gap and another ranking of the magnetic orders.", "r²SCAN puts the filled 5f levels of plutonium too high and the empty ones too low, so the real gap may be much wider than r²SCAN's, as it was by 1.5 to 2 eV in our tests of three dioxides.", "r²SCAN+rVV10 can choose the wrong magnetic order, or give one to a crystal that really has none."], "caution": "Some of these results are doubtful; see the notes after them.", "values": {"refractive_index_at_long_wavelengths": 1.77, "electronic_permittivity": 3.12, "refractive_index_at_589_nm": 1.81, "refractive_index_at_589_nm_by_polarisation": {"at 22° from c": 1.78, "at 27° from a": 1.82, "along b": 1.84}, "birefringence_at_long_wavelengths": 0.049, "birefringence_at_589_nm": 0.059, "abbe_number": 17, "onset_of_direct_absorption_at_1_per_μm_eV": 2.87, "onset_above_band_gap_eV": 0.24, "onset_of_direct_absorption_at_10_per_μm_eV": 4.17, "direct_absorption_at_589_nm_per_μm": 0, "efficiency_of_an_ideal_solar_cell_0.5_μm_thick_by_direct_absorption_percent": 4.4}, "structure": {"cell": {"a": 11.076, "b": 7.435, "c": 5.277, "beta": 85.48}, "sites": [["K", "4i", 0.3437, 0, 0.2852], ["Pu", "2a", 0, 0, 0], ["O", "4i", 0.1183, 0, 0.7633], ["Cl", "8j", 0.115, 0.2621, 0.2282]], "relaxed_in": "r²SCAN+rVV10", "starting_structure": "a calculated one, made by putting other elements into a structure from the Materials Project or the Crystallography Open Database and relaxing it with the learned potential PET-OMat"}, "ground_state": {"method": "r²SCAN+rVV10", "program": "dft", "energy_above_hull_meV_per_atom": 0, "magnetic_order": "ferromagnetic", "kind_of_order_is_decided_in_this_method": false}, "notes_on_the_results": {"notes": ["Every transition is moved up by 1.40 eV, which makes the least direct gap 2.76 eV, as in HSE06. The band gap in HSE06 is 2.62 eV, and without phonons nothing is absorbed between the two.", "The transition across r²SCAN+rVV10's least direct gap, at the zone-boundary point k = (0, 0, 0.5), is forbidden or nearly so: its Kane energy 2|p|²/m is under 0.01 eV. No transition at that point up to 3.0 eV higher has a mean Kane energy of 1 eV.", "Some polarisation reaches 1 per μm at 2.84 eV, and at 3.55 eV all of them do, a spread of 0.71 eV. The first polarisation lies along b and the last at 47° from a, 90° apart. In between, the strongest absorption falls back to 0.02 per μm, at 3.12 eV.", "Up to 10 eV, the mean ε₂, smoothed by 0.1 eV, has 6 peaks, of which the lowest in energy and the most prominent are 0.91 at 4.3 eV, 1.7 at 5.3 eV, 2.1 at 7.9 eV and 2.4 at 8.9 eV.", "Sunlight (AM1.5G) offers 4.8 mA/cm² above the band gap of 2.62 eV, of which a film 500 nm thick on a mirror, with no reflection at its front, absorbs 2.1 by direct transitions. With only the radiative loss of a perfect absorber with that gap, a film's efficiency would be 4.4%. That is as uncertain as the absorption near the edge.", "The shift exceeds the gap that it corrects, so the strength of the absorption near the edge is uncertain. Where that absorption is strong, the index is uncertain too, even at long wavelengths. In a magnet one shift for all transitions is crude, and those within an ion's own shell, which colour many such crystals, are missing. With Pu, spin–orbit coupling could lower the edge by anything from almost nothing to about 1.2 eV, and no value from this spectrum is corrected for that. If p, d or f levels of Pu form a band edge, spin–orbit coupling mixes them, which can brighten a weak or forbidden transition, though not one that parity forbids, and can shrink the spread between polarisations. r²SCAN+rVV10 misplaces the f levels of Pu, so the transitions from or to them are unreliable.", "The remaining notes are on the crystal's structure and ground state.", "The ground state's moments on plutonium are the spins alone, without the orbital moments that spin–orbit coupling brings. The real moments on plutonium, and their order, may be quite different, or they may vanish.", "The magnetic order is undecided, since the lowest states are too close to rank with confidence.", "The gap depends on the order: in r²SCAN+rVV10 and on the same k-points, another state, with opposed spins and no net moment, has a gap that is 0.06 eV wider."]}, "run_times": {"this_property": ["HSE06 single point with band energies, 2 runs (9 atoms, 36 k-points, bands at 4 k-points, spin-polarised): 1.7 min each on 16 vCPUs (Intel Xeon).", "PBEsol+U single point, 3 runs (9 atoms, 12 k-points, spin-polarised): 4 to 19 s each on 4 vCPUs (Intel Xeon), summing to 33 s.", "PBEsol+U search for the lowest filling of the orbitals (9 atoms, 12 k-points, spin-polarised, light settings): 24 s on 4 vCPUs (Intel Xeon).", "r²SCAN+rVV10 single point with independent-particle optics, 2 runs (9 atoms, 192 k-points, spin-polarised): 42 s (1 k-point for the optics, 26 empty bands) and 3.9 min (53 empty bands, k·p interpolation between the k-points) on 16 vCPUs (Intel Xeon).", "Together these used 2.2 vCPU-hours."]}}